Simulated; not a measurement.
{"step": "CH2C(C)CH2* → CH2C(C)CH* + H*", "face": "Ru(0001)", "about": "Part of a network of reactions for the thermal atomic layer deposition of Ru on itself. The slab was cut from the crystal at rev-vdW-DF2's lattice (a = 2.711, c = 4.276 Å), and is 6.4 Å thick, with its lowest 50% of atoms held. In rev-vdW-DF2's tests of this slab with Cl, CO and an adatom, a finer k-mesh than the energies' moved an energy of adsorption by up to 0.01 eV (0.5%), a wider cell (where the site was the same) by 0.01 eV (0.6%), and more held layers by 0.07 eV (3.3%), where the percentages are of those energies' mean size.", "method": "Plane-wave PAW DFT in our DFT code. rev-vdW-DF2 made the structures and vibrations, from starts that learned potentials proposed, and r²SCAN+rVV10, optB88-vdW and RPBE are single points on those structures. optB88-vdW is close kin to rev-vdW-DF2, so their agreement shows little, and RPBE has no dispersion, so it binds large fragments too weakly. A star marks what is adsorbed. Each fragment is alone in its cell on a clean face, where a film that grows is crowded and rough. Energies are electronic, with no zero-point energy unless they say so. The slab is Ru64, with its lowest 32 atoms held, in a cell of 1.02 nm² by 22.5 Å, with a dipole correction. Its k-mesh is 2×2 shifted for structures and 3×3 shifted for energies, which are extrapolated from a Gaussian smearing of 0.2 eV. Each energy had a search for lower electronic states. rev-vdW-DF2's also tested for a magnet, and the other methods have spin only where it found one. Wavenumbers are with the slab held still, so by the reduced mass the stretch of a bond to one of its atoms is too low, by up to about half where that atom is much the lighter. Reactants and products are each at their lowest found, and apart, from runs that aren't among those timed here. Atoms count as bonded within 1.22 times the sum of their covalent radii plus 0.1 Å, and hollows of different stacking aren't told apart.", "search": "The learned potential PET-MAD began 18 scans and 40 guesses with the bonds half made, and refined the lowest, which it also tried at 24 other places. DFT tried 2 of the lowest paths, and a lower one may exist. Moves between sites and conformers are taken to be faster than the step. One calculator jumped between all these structures, which is the likely cause of any warning on its trajectory's energy.", "known_errors": ["Against 15 barriers of small molecules on Ru, Rh, Ir and NiAl, derived from measurements (three are those of functionals that match molecular beams, one of them RPBE), the mean absolute error was 0.41 eV (46% of the mean size) in rev-vdW-DF2, 0.50 (55%) in r²SCAN+rVV10, 0.35 (39%) in optB88-vdW and 0.16 (18%) in RPBE. On average rev-vdW-DF2 put the 7 from the gas 0.56 eV (77%) too low, the 5 splittings on the surface 0.29 eV (31%) too low and the 3 recombinations 0.28 eV (22%) too high. In rev-vdW-DF2, 29 differences between them of over 0.2 eV (0.87 on average) were 58% off, and 86% had the right sign. So rev-vdW-DF2 missed our pass mark (0.2 eV and 25%, with differences under 50% off and 85% right in sign). RPBE met it. Trends between faces are barely tested. No measured case had a halogen, a precursor or a large ligand, or was on Mo or a silicide.", "A random 162 steps were searched again on PET-MAD alone, about three times as hard and from another seed. In rev-vdW-DF2 its top was over 0.1 eV lower (about 14% of a typical barrier) in 24, and that much higher in 11. Only 10 of the lower ones were converged saddles that lead to the products, and those were at most 0.5 eV lower.", "As a test of the program alone, VASP made r²SCAN+rVV10 single points on the same structures for 1099 steps of smaller fragments without spin. Its barriers differed from our DFT code's by a mean 0.004 eV (0.6% of their mean size), and by at most 0.03."], "outcome": "The top is a saddle that was converged on DFT's forces, with a negative curvature along its mode. DFT relaxations from its two sides gave the structures before and after it. Those could stop at 0.05 eV/Å, so either may be a shelf and no true minimum.", "top_above_the_reactants_eV": {"rev-vdW-DF2": 0.64, "r²SCAN+rVV10": 0.63, "optB88-vdW": 0.74, "RPBE": 0.72, "range": "0.11 eV, 16% of their mean size (0.11 eV without RPBE)"}, "reaction_energy_eV": {"rev-vdW-DF2": 0.1, "r²SCAN+rVV10": 0.06, "optB88-vdW": 0.21, "RPBE": 0.19, "range": "0.15 eV, 107% of their mean size (0.15 eV without RPBE)", "signs": "agree"}, "rates": {"about": "By transition-state theory, at kT/h over the highest in free energy of the top and the two sides, with no tunnelling, diffusion or count of equivalent paths. Where two fragments meet, a constant is per site, and is to be multiplied by both coverages. The adsorbate's atoms vibrate harmonically on a rigid slab, with imaginary modes and those under 50 cm⁻¹ raised to that, which understates the entropy of what is loosely bound.", "°C": [200, 300, 400], "forward": {"rev-vdW-DF2_zero_point_change_to_the_top_eV": -0.16, "rev-vdW-DF2_prefactor_over_the_top_at_300_°C_per_s": "7.1e+12", "log10_rate_constant_per_s": {"rev-vdW-DF2": [7.6, 8.6, 9.3], "r²SCAN+rVV10": [7.7, 8.7, 9.4], "optB88-vdW": [6.5, 7.7, 8.5], "RPBE": [6.8, 7.9, 8.7], "range": [1.2, 1.0, 0.9], "range_without_RPBE": [1.2, 1.0, 0.9]}}, "backward": {"rev-vdW-DF2_zero_point_change_to_the_top_eV": 0.0, "rev-vdW-DF2_prefactor_over_the_top_at_300_°C_per_s": "1.0e+13", "log10_rate_constant_per_s": {"rev-vdW-DF2": [7.2, 8.3, 9.0], "r²SCAN+rVV10": [6.9, 8.0, 8.8], "optB88-vdW": [7.3, 8.3, 9.1], "RPBE": [7.3, 8.4, 9.1], "range": [0.4, 0.4, 0.3], "range_without_RPBE": [0.4, 0.3, 0.3]}}}, "in_rev-vdW-DF2": {"apart": {"CH2C(C)CH2*": "C to 3 Ru; C to 1 Ru (×3)", "CH2C(C)CH*": "C to 3 Ru; C to 1 Ru (×2); C to 2 Ru", "H*": "H to 3 Ru"}, "along_the_path": {"before": {"eV_against_the_top_on_the_structures_mesh": -0.67, "parting_C6–H7_Å": 1.1, "bonded": "C to 3 Ru; C to 1 Ru (×3)"}, "top": {"eV_against_the_top_on_the_structures_mesh": 0.0, "parting_C6–H7_Å": 1.65, "bonded": "C to 3 Ru; C to 1 Ru (×2); C to 2 Ru; H to 1 Ru"}, "after": {"eV_against_the_top_on_the_structures_mesh": -0.49, "parting_C6–H7_Å": 2.79, "bonded": "C to 3 Ru; C to 1 Ru (×2); C to 2 Ru; H to 3 Ru"}}, "at_the_top": {"bonds_to_the_slab_Å": {"C1–Ru(s)": [1.94, 2.04, 2.16], "C2–Ru(s)": [2.19], "C3–Ru(s)": [2.28], "C6–Ru(s)": [2.1, 2.2], "H7–Ru(s)": [1.67]}, "own_bonds_Å": {"C1–C2": 1.44, "C2–C3": 1.42, "C3–H4": 1.09, "C3–H5": 1.09, "C2–C6": 1.5, "C6–H8": 1.1}, "bader_charge_e": -0.83, "bader_charges_e": {"C1": -0.51, "C2": -0.03, "C3": -0.13, "H4": 0.06, "H5": 0.05, "C6": -0.28, "H7": -0.06, "H8": 0.07}, "work_function_eV": {"clean": 5.3, "with_it": 4.77}, "d_band_centre_of_the_bonded_atoms_when_clean_eV": -1.46, "largest_move_of_a_slab_atom_Å": 0.17, "wavenumbers_cm-1": "827i 159 207 301 314 383 440 506 526 545 610 721 831 863 879 986 1084 1217 1315 1423 1814 3016 3025 3116", "structure_Å": "C1 0.00 0.00 1.27; C2 0.73 0.98 2.03; C3 0.15 2.23 2.36; H4 -0.88 2.26 2.70; H5 0.80 3.04 2.72; C6 2.16 0.62 1.77; H7 3.02 2.02 1.74; H8 2.74 0.20 2.59; Ru(s) -1.38 -0.68 0.08; Ru(s) 1.54 -0.67 0.11; Ru(s) 0.06 1.83 0.12; Ru(s) 2.80 1.73 0.11"}}, "run_times": ["a search for a fragment's poses with the learned potential PET-MAD (72 atoms): 170 s on 16 vCPUs (AMD EPYC).", "a search for a step's saddles with the learned potential PET-MAD (72 atoms): 245 s on 16 vCPUs (AMD EPYC).", "rev-vdW-DF2 search for a saddle and its ends in our DFT code, with the learned potential PET-MAD choosing the steps (72 atoms): 454 s on 16 vCPUs (AMD EPYC).", "rev-vdW-DF2 relaxation of a slab in our DFT code (64 atoms): 29 s on 16 vCPUs (AMD EPYC).", "rev-vdW-DF2 single point on a slab in our DFT code, with a search for lower electronic states, 3 runs (64 to 72 atoms): 16 to 310 s each on 16 vCPUs (AMD EPYC).", "r²SCAN+rVV10 single point on a slab in our DFT code, with a search for lower electronic states, 2 runs (64 to 72 atoms): 112 to 130 s each on 16 vCPUs (AMD EPYC).", "optB88-vdW single point on a slab in our DFT code, with a search for lower electronic states, 2 runs (64 to 72 atoms): 32 to 52 s each on 16 vCPUs (AMD EPYC).", "RPBE single point on a slab in our DFT code, with a search for lower electronic states, 2 runs (64 to 72 atoms): 24 to 37 s each on 16 vCPUs (AMD EPYC).", "rev-vdW-DF2 force constants of an adsorbate by finite differences in our DFT code, 2 runs (72 atoms): 234 to 305 s each on 16 vCPUs (AMD EPYC)."]}